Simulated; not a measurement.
{"step": "CH3OH* + I* → CH3O* + HI*", "face": "Mo(110)", "about": "Part of a network of reactions for the thermal atomic layer deposition of Mo on itself. The slab was cut from the crystal at rev-vdW-DF2's lattice (a = 3.149 Å), and is 6.7 Å thick, with its lowest 50% of atoms held. In rev-vdW-DF2's tests of this slab with Cl, CO and an adatom, a finer k-mesh than the energies' moved an energy of adsorption by up to 0.03 eV (1.5%), a wider cell (where the site was the same) by 0.02 eV (0.8%), and more held layers by 0.02 eV (0.9%), where the percentages are of those energies' mean size. ", "method": "Plane-wave PAW DFT in our DFT code. rev-vdW-DF2 made the structures and vibrations, from starts that learned potentials proposed, and r²SCAN+rVV10, optB88-vdW and RPBE are single points on those structures. optB88-vdW is close kin to rev-vdW-DF2, so their agreement shows little, and RPBE has no dispersion, so it binds large fragments too weakly. A star marks what is adsorbed. Each fragment is alone in its cell on a clean face, where a film that grows is crowded and rough. Energies are electronic, with no zero-point energy unless they say so. The slab is Mo64, with its lowest 32 atoms held, in a cell of 1.12 nm² by 25 Å, with a dipole correction. Its k-mesh is 2×2 shifted for structures and 3×3 for energies, which are extrapolated from a Gaussian smearing of 0.2 eV. Each energy had a search for lower electronic states. rev-vdW-DF2's also tested for a magnet, and the other methods have spin only where it found one. Wavenumbers are with the slab held still, so by the reduced mass the stretch of a bond to one of its atoms is too low, by up to about half where that atom is much the lighter. Reactants and products are each at their lowest found, and apart, from runs that aren't among those timed here. Atoms count as bonded within 1.22 times the sum of their covalent radii plus 0.1 Å, and hollows of different stacking aren't told apart.", "search": "The learned potential PET-MAD began 18 scans and 40 guesses with the bonds half made, and refined the lowest, which it also tried at 24 other places. Another learned potential climbed from 32 copies of the lowest tops. DFT tried 2 of the lowest paths, and a lower one may exist. Moves between sites and conformers are taken to be faster than the step. One calculator jumped between all these structures, which is the likely cause of any warning on its trajectory's energy.", "known_errors": ["Against 15 barriers of small molecules on Ru, Rh, Ir and NiAl, derived from measurements (three are those of functionals that match molecular beams, one of them RPBE), the mean absolute error was 0.41 eV (46% of the mean size) in rev-vdW-DF2, 0.50 (55%) in r²SCAN+rVV10, 0.35 (39%) in optB88-vdW and 0.16 (18%) in RPBE. On average rev-vdW-DF2 put the 7 from the gas 0.56 eV (77%) too low, the 5 splittings on the surface 0.29 eV (31%) too low and the 3 recombinations 0.28 eV (22%) too high. In rev-vdW-DF2, 29 differences between them of over 0.2 eV (0.87 on average) were 58% off, and 86% had the right sign. So rev-vdW-DF2 missed our pass mark (0.2 eV and 25%, with differences under 50% off and 85% right in sign). RPBE met it. Trends between faces are barely tested. No measured case had a halogen, a precursor or a large ligand, or was on Mo or a silicide.", "A random 162 steps were searched again on PET-MAD alone, about three times as hard and from another seed. In rev-vdW-DF2 its top was over 0.1 eV lower (about 14% of a typical barrier) in 24, and that much higher in 11. Only 10 of the lower ones were converged saddles that lead to the products, and those were at most 0.5 eV lower.", "As a test of the program alone, VASP made r²SCAN+rVV10 single points on the same structures for 1099 steps of smaller fragments without spin. Its barriers differed from our DFT code's by a mean 0.004 eV (0.6% of their mean size), and by at most 0.03."], "outcome": "The top is a saddle that was converged on DFT's forces, with a negative curvature along its mode. DFT relaxations from its two sides gave the structures before and after it. Those could stop at 0.05 eV/Å, so either may be a shelf and no true minimum.", "top_above_the_reactants_eV": {"rev-vdW-DF2": 1.26, "r²SCAN+rVV10": 1.37, "optB88-vdW": 1.24, "RPBE": 1.52, "range": "0.28 eV, 21% of their mean size (0.13 eV without RPBE)"}, "reaction_energy_eV": {"rev-vdW-DF2": 0.87, "r²SCAN+rVV10": 0.97, "optB88-vdW": 0.85, "RPBE": 1.08, "range": "0.23 eV, 24% of their mean size (0.12 eV without RPBE)", "signs": "agree"}, "rates": {"about": "By transition-state theory, at kT/h over the highest in free energy of the top and the two sides, with no tunnelling, diffusion or count of equivalent paths. Where two fragments meet, a constant is per site, and is to be multiplied by both coverages. The adsorbate's atoms vibrate harmonically on a rigid slab, with imaginary modes and those under 50 cm⁻¹ raised to that, which understates the entropy of what is loosely bound.", "°C": [200, 300, 400], "forward": {"rev-vdW-DF2_zero_point_change_to_the_top_eV": -0.18, "rev-vdW-DF2_prefactor_over_the_top_at_300_°C_per_s": "1.1e+12", "log10_rate_constant_per_s": {"rev-vdW-DF2": [0.5, 2.6, 4.0], "r²SCAN+rVV10": [-0.7, 1.6, 3.2], "optB88-vdW": [0.7, 2.7, 4.1], "RPBE": [-2.3, 0.2, 2.0], "range": [3.0, 2.5, 2.1], "range_without_RPBE": [1.4, 1.1, 0.9]}}, "backward": {"rev-vdW-DF2_zero_point_change_to_the_top_eV": -0.03, "rev-vdW-DF2_prefactor_over_the_top_at_300_°C_per_s": "4.6e+12", "log10_rate_constant_per_s": {"rev-vdW-DF2": [8.9, 9.6, 10.0], "r²SCAN+rVV10": [8.7, 9.4, 9.9], "optB88-vdW": [8.8, 9.5, 10.0], "RPBE": [8.3, 9.1, 9.6], "range": [0.6, 0.5, 0.4], "range_without_RPBE": [0.2, 0.2, 0.1]}}}, "in_rev-vdW-DF2": {"apart": {"CH3OH*": "O to 1 Mo", "I*": "I to 3 Mo", "CH3O*": "O to 3 Mo", "HI*": "I to 2 Mo"}, "along_the_path": {"before": {"eV_against_the_top_on_the_structures_mesh": -1.2, "parting_O5–H6_Å": 0.99, "forming_H6–I7_Å": 2.61, "bonded": "O to 2 Mo; I to 3 Mo"}, "top": {"eV_against_the_top_on_the_structures_mesh": 0.0, "parting_O5–H6_Å": 1.95, "forming_H6–I7_Å": 1.72, "bonded": "O to 2 Mo; I to 2 Mo"}, "after": {"eV_against_the_top_on_the_structures_mesh": -0.05, "parting_O5–H6_Å": 2.66, "forming_H6–I7_Å": 1.74, "bonded": "O to 2 Mo; I to 3 Mo"}}, "at_the_top": {"bonds_to_the_slab_Å": {"O5–Mo(s)": [2.15, 2.19], "I7–Mo(s)": [2.84, 2.85]}, "own_bonds_Å": {"C1–H2": 1.1, "C1–H3": 1.1, "C1–H4": 1.12, "C1–O5": 1.43, "H6–I7": 1.72}, "bader_charge_e": -0.67, "bader_charges_e": {"C1": 0.46, "H2": 0.02, "H3": 0.02, "H4": -0.03, "O5": -1.12, "H6": -0.01, "I7": -0.02}, "work_function_eV": {"clean": 4.84, "with_it": 4.07}, "d_band_centre_of_the_bonded_atoms_when_clean_eV": -0.21, "largest_move_of_a_slab_atom_Å": 0.13, "wavenumbers_cm-1": "359i 57 61 105 111 148 164 236 298 365 459 964 1106 1125 1376 1409 1433 1655 2739 2936 2994", "structure_Å": "C1 0.00 0.00 2.75; H2 -0.35 0.89 3.30; H3 0.14 -0.85 3.43; H4 1.00 0.22 2.31; O5 -0.96 -0.35 1.74; H6 -2.49 -0.44 2.95; I7 -4.12 -0.66 2.48; Mo(s) -0.58 -1.77 0.12; Mo(s) -1.56 0.82 0.05; Mo(s) -3.38 -1.86 0.00; Mo(s) -4.32 0.81 0.05"}}, "run_times": ["a search for a fragment's poses with the learned potential PET-MAD (70 atoms): 112 s on 16 vCPUs (AMD EPYC).", "a search for a step's saddles with the learned potential PET-MAD (71 atoms): 781 s on 16 vCPUs (AMD EPYC).", "rev-vdW-DF2 search for a saddle and its ends in our DFT code, with the learned potential PET-MAD choosing the steps (71 atoms): 770 s on 16 vCPUs (AMD EPYC).", "rev-vdW-DF2 relaxation of a slab in our DFT code (64 atoms): 29 s on 16 vCPUs (AMD EPYC).", "rev-vdW-DF2 single point on a slab in our DFT code, with a search for lower electronic states, 3 runs (64 to 71 atoms): 20 to 384 s each on 16 vCPUs (AMD EPYC).", "r²SCAN+rVV10 single point on a slab in our DFT code, with a search for lower electronic states, 2 runs (64 to 71 atoms): 144 to 166 s each on 16 vCPUs (AMD EPYC).", "optB88-vdW single point on a slab in our DFT code, with a search for lower electronic states, 2 runs (64 to 71 atoms): 41 to 71 s each on 16 vCPUs (AMD EPYC).", "RPBE single point on a slab in our DFT code, with a search for lower electronic states, 2 runs (64 to 71 atoms): 45 to 63 s each on 16 vCPUs (AMD EPYC).", "searches for saddles and their ends with a learned potential, and not DFT (71 atoms): 43 s on one shared H100.", "rev-vdW-DF2 force constants of an adsorbate by finite differences in our DFT code, 2 runs (71 atoms): 285 to 550 s each on 16 vCPUs (AMD EPYC)."]}